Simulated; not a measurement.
{"formula": "Rb2K2HgAs2", "space_group": "R-3m", "property": "Bader charges", "method": {"name": "r²SCAN+rVV10, with Bader's analysis of the density", "program": "our DFT code", "known_error": "In our tests on over 100 crystals, our DFT code's and VASP's mean charges of an element differed by 0.01 e in the median, and by about 0.3 e at most, in perchlorates, where our DFT code's match a calculation with all the electrons."}, "notes": ["A Bader charge is not an oxidation state: in a salt it's usually smaller, and in an alloy it also counts how the atoms share the space.", "Our own script averages the atoms' charges, and gives any maximum of the density on a bond between two like atoms of a non-metal or metalloid to those atoms.", "The values leave out spin–orbit coupling.", "The remaining notes are on the crystal's structure and ground state.", "Without spin–orbit coupling, a narrow gap in r²SCAN+rVV10 of a compound of Sb, Te, Hg or Tl can be too wide as well as too narrow."], "values": {"mean_charges_e": {"Rb": 0.73, "K": 0.75, "Hg": -0.38, "As": -1.3}, "mean_basin_volumes_Å3": {"Rb": 33.4, "K": 26.5, "Hg": 40.9, "As": 53.6}}, "structure": {"cell": {"a": 5.876, "c": 27.571}, "sites": [["Rb", "6c", 0, 0, 0.3862], ["K", "6c", 0, 0, 0.2077], ["Hg", "3a", 0, 0, 0], ["As", "6c", 0, 0, 0.0902]], "relaxed_in": "r²SCAN+rVV10", "starting_structure": "a calculated one from the Open Quantum Materials Database"}, "ground_state": {"method": "r²SCAN+rVV10", "program": "our DFT code", "energy_above_hull_meV_per_atom": 4, "magnetic_order": "none"}, "notes_on_the_results": {"notes": ["The basins leave out 3% of the cell, where the density is under 0.001 electrons per bohr³."]}, "run_times": {"this_property": ["Our DFT code, r²SCAN+rVV10 single point with Bader charges (7 atoms, 196 k-points): 23 s on 4 vCPUs (Intel Xeon)."]}}